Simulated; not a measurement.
{"formula": "Ni4RuPt3", "space_group": "C2/m", "property": "orbital make-up of the electronic states", "method": {"name": "r²SCAN, with Löwdin's projections of the states", "program": "our DFT code", "known_error": "In our tests on 61 crystals, our DFT code and VASP agreed within 0.05 eV on a centre and 1 point on a share nine times in ten, but another choice of orbitals often changes a share by 10 to 60% of itself, and typically moves a centre by 0.1 eV, or by 0.3 for an early metal's d and 0.7 for a metal's p."}, "notes": ["Our DFT code projects the states on free atoms' orbitals, made orthogonal by Löwdin's method, and our own script averages over energy, so counts and shares are approximate.", "A shell's centre is the mean energy of the middle 80% of its filled states, over all its element's atoms, and its marks are the means around their 10% and 90% points. Its count includes its share of the bonds, so a formally empty shell has one too.", "Energies are from the Fermi level, and states are counted down to −12 eV. A shell may have gaps between its marks, so its centre is a mean and needn't be a level. Weight in a distant band can pull a mark far out, and the centre too.", "Densities of states are of both spins, and are converged to about 5%, except beside narrow peaks and in dips. Those at the Fermi level are averaged over about 0.1 eV, so beside a steep edge they take in its tail.", "The rest of the states lies in shells that aren't named, such as most elements' outer s, or in no orbital, as between the atoms. Most metals' empty p shells aren't projected on, so their neighbours' counts and shares take in part of that weight.", "These states are calculated without spin–orbit coupling, which would split Pt 5d.", "The remaining notes are on the crystal's structure and ground state.", "The magnetic orders were compared without spin–orbit coupling, which is strong on Ru, and can change which is lowest.", "r²SCAN can give a metal moments that are too large, or that the real one lacks, and can choose the wrong order."], "structure": {"cell": {"a": 8.132, "b": 3.798, "c": 7.599, "beta": 117.77}, "sites": [["Ni", "4i", 0.2503, 0, 0.8781], ["Ni", "4i", 0.2495, 0, 0.3713], ["Ru", "2a", 0, 0, 0], ["Pt", "2c", 0, 0, 0.5], ["Pt", "4i", 0.4984, 0, 0.754]], "relaxed_in": "r²SCAN", "starting_structure": "a calculated one from the Alexandria database"}, "values": {"filled_shells": {"Ni 3d": {"electrons_per_atom": 8.7, "centre_eV": -2.09, "lower_mark_eV": -4.4, "upper_mark_eV": -0.6}, "Ru 4d": {"electrons_per_atom": 7.3, "centre_eV": -2.85, "lower_mark_eV": -5.6, "upper_mark_eV": -0.5}, "Pt 5d": {"electrons_per_atom": 9.0, "centre_eV": -3.7, "lower_mark_eV": -5.9, "upper_mark_eV": -0.9}}, "states_at_the_fermi_level_per_eV_per_atom": 1.19, "mean_states_per_eV_per_atom_in_ranges_from_the_fermi_level": {"−1.5 to 0 eV": 1.68, "−0.3 to 0 eV": 1.27, "0 to 0.3 eV": 0.91, "0 to 1.5 eV": 0.73}, "shares_at_the_fermi_level_percent": {"Ni 3d": 63, "Pt 5d": 20, "Ru 4d": 9, "the rest": 8}, "states_at_the_fermi_level_per_eV_per_atom_of_its_element": {"Ni 3d": 1.49, "Ru 4d": 0.84, "Pt 5d": 0.64}}, "ground_state": {"method": "r²SCAN", "program": "our DFT code", "energy_above_hull_meV_per_atom": 67, "magnetic_order": "ferromagnetic"}, "notes_on_the_results": {"notes": ["Within 1.5 eV of the Fermi level the density of states, per eV and atom and averaged over about 0.1 eV, is highest (2.17) at −1.35 eV. Within 1.5 eV of the Fermi level it is lowest (0.31) at the upper end of that range."]}, "run_times": {"this_property": ["Our DFT code, r²SCAN single point with density of states (8 atoms, 11×11×11 k-mesh, 20×20×20 k-mesh for the density of states, spin-polarised): 3.8 min on 16 vCPUs (AMD EPYC)."]}}